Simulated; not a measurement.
{"formula": "Ba3Ag3Al8", "space_group": "Immm", "property": "optical response and colour of a metal", "method": {"name": "r²SCAN", "program": "dft", "known_error": "In our tests on 21 metals, its reflectance near 633 nm missed the measured one by 4 percentage points in the median, but by 19 to 28 in copper, TiN and AuAl₂, and in an earlier test by 38 in VN."}, "notes": ["The spectrum is that of independent particles, without local fields or spin–orbit coupling. The free electrons' damping isn't calculated, but taken as 0.1 eV. The transitions between bands are smeared by 0.1 eV, and their lifetimes, which would smooth peaks and dips, are left out.", "A reflectance is a flat surface's at normal incidence, and the colour is that of its mirror reflection in daylight. They and ε are means over polarisations. The film is free-standing and has that mean ε, and the sunlight is AM1.5G. The sphere is far smaller than the wavelength, and a value for a range is a mean over photon energy. The dip is the lowest clear local minimum from 390 to 750 nm, and its place is only rough.", "r²SCAN puts the filled d bands of Ag too high, so any transitions from them begin too low, in a true metal by some tenths of an eV.", "The lowest plasmon is taken as the first energy at which ε₁ rises through zero with an ε₂ under 2, or under 5 if that zero is sharp. The strongest peak of energy loss can lie far higher. Over 8 eV ε₁ often grazes zero, so the plasmon can be many eV wide, and another zero could have counted. Its energy hasn't been tested against measurement."], "caution": "The crystal's structure or ground state is in some doubt; see the notes after the results.", "structure": {"cell": {"a": 4.459, "b": 11.974, "c": 12.933}, "sites": [["Ba", "2a", 0, 0, 0], ["Ba", "4i", 0, 0, 0.2958], ["Ag", "2d", 0.5, 0, 0.5], ["Ag", "4h", 0, 0.2318, 0.5], ["Al", "8l", 0, 0.3013, 0.1075], ["Al", "8l", 0, 0.3093, 0.3122]], "relaxed_in": "r²SCAN", "starting_structure": "a guess, made by putting other elements into a known structure and scaling its cell"}, "values": {"unscreened_plasma_energy_of_free_electrons_eV": 3.02, "least_unscreened_plasma_energy_over_polarisations_eV": 2.88, "polarisation_of_plasmon_and_onset": "along c", "lowest_plasmon_eV": 10.39, "interband_onset_eV": null, "reflectance_percent": {"450 nm": 59, "550 nm": 54, "633 nm": 55, "650 nm": 54}, "permittivity_at_633_nm": {"ε1": 0.33, "ε2": 23}, "dip_in_reflectance": {"wavelength_nm": 700, "reflectance_percent": 53}, "interband_ε2": {"0.5 eV": 61, "0.75 eV": 39, "1 eV": 25, "1.25 eV": 25, "1.5 eV": 24, "2 eV": 23, "3 eV": 13, "5 eV": 5.0}, "colour_CIELAB": {"L*": 79, "a*": 2, "b*": -3, "C*": 4}, "sunlight_absorbed_by_an_opaque_piece_percent": 43, "daylight_through_a_10_nm_film_percent": 21, "width_of_hyperbolic_range_eV": 0.0, "absorption_of_a_small_sphere_in_water_um2_per_um3": {"400 to 700 nm": 14, "700 to 1350 nm": 6.0}, "mean_interband_ε2_from_800_to_2500_nm": 33}, "ground_state": {"method": "r²SCAN", "program": "dft", "energy_above_hull_meV_per_atom": 79, "magnetic_order": "none"}, "notes_on_the_results": {"notes": ["The free electrons' plasma energy is 3.02 eV (3.0 along a, 2.9 along b and 3.2 along c). The plasmon is given for light polarised along c, where the crystal conducts best. With the transitions between bands, the lowest plasmon lies at 10.39 eV, where that polarisation's ε₁ rises through zero and ε₂, with the free electrons' part, is 0.73.", "For light polarised along c, the ε₂ of the transitions between bands is already over 1 at 0.3 eV, the lowest energy that is looked at, so no onset is given. A clear window, in which it stays under 1 just above the plasmon, is looked for only where the plasmon lies under 5 eV.", "At 633 nm, by axis, ε is 3.7 + 29i along a, 5.1 + 13i along b and −7.7 + 26i along c. Depending on the polarisation, it reflects 58% along a, 42% along b and 64% along c, a contrast of 22 points.", "The absorption of a small sphere of it in water has no strong, clear peak between 0.5 and 5 eV, but rises to 125 μm² per μm³ by 5 eV. The sphere's plasmon needs ε₁ near −3.5 and a small ε₂.", "From 0.76 eV to 2.65 eV, ε₁ is negative for one polarisation and positive for another. But to count as hyperbolic it has to be larger in size than ε₂ in both, and no such range is 0.05 eV wide. Within that stretch it comes nearest at 1.04 eV, where ε is 8.2 + 22i along a, −6.6 + 17i along b and −1.9 + 38i along c.", "The remaining notes are on the crystal's structure and ground state.", "The crystal's relaxation moved far from the starting structure."]}, "run_times": {"this_property": ["r²SCAN single point with independent-particle optics (14 atoms, 180 k-points, 90-point k-mesh for the optics, 168 bands, k·p interpolation between the k-points): 2.2 min on 4 vCPUs (AMD EPYC)."]}}